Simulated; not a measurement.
{"formula": "CsPbInBr4", "space_group": "I4mm", "property": "relaxed structure and formation energy", "method": {"name": "r²SCAN+rVV10", "program": "dft"}, "notes": ["A learned potential took the relaxation's first steps, and DFT finished it. No distortion of lower symmetry was looked for, except any that an order of spins or orbitals brings, so the crystal may be unstable against one.", "The values with spin–orbit coupling rest on a further run, with no atom moved. All the others leave it out. In our tests on four compounds of Pb, formation energies lay 0.12 eV per atom below measured enthalpies on average without the coupling, and 0.03 below with it.", "The hull is built from a list of measured and predicted phases of these elements, in the same method. Most of those were relaxed by a learned potential and then loosely by DFT, which in a few left the potential's cell as it was.", "Without spin–orbit coupling, which lowers free atoms of Tl, Pb, Bi and Po, the cohesive energy is too high.", "A label such as Br1 counts that element's sites, in the structure's order.", "The formation energy is relative to bcc Cs, fcc Pb, fcc In and solid Br₂.", "Our list of phases has no other structure of this formula, so none was compared.", "Without spin–orbit coupling, the gap in r²SCAN+rVV10 of a halide of Tl or Pb is typically about 10% too narrow.", "With spin–orbit coupling a gap in r²SCAN+rVV10 is usually too narrow, so it needn't be nearer the real one than the gap without."], "structure": {"cell": {"a": 5.847, "c": 17.094}, "sites": [["Cs", "2a", 0, 0, 0], ["Pb", "2a", 0, 0, 0.3661], ["In", "2a", 0, 0, 0.7216], ["Br", "2a", 0, 0, 0.1998], ["Br", "2a", 0, 0, 0.553], ["Br", "4b", 0, 0.5, 0.3653]], "relaxed_in": "r²SCAN+rVV10", "before_relaxation": {"source": "a calculated one from the Alexandria database", "space_group": "I4mm", "cell": {"a": 5.976, "c": 17.475}, "sites": [["Cs", "2a", 0, 0, 0], ["Pb", "2a", 0, 0, 0.3632], ["In", "2a", 0, 0, 0.7163], ["Br", "2a", 0, 0, 0.1993], ["Br", "2a", 0, 0, 0.5504], ["Br", "4b", 0, 0.5, 0.3663]]}}, "values": {"formation_energy_eV_per_atom": -1.174, "energy_above_hull_meV_per_atom": 106, "cohesive_energy_eV_per_atom": 2.95, "band_gap_eV": 2.51, "gap_is_direct": false, "least_direct_gap_eV": 2.52, "density_g_per_cm3": 4.4, "volume_Å3_per_atom": 41.74, "magnetic_order": "none", "formation_energy_with_spin_orbit_eV_per_atom": -1.134, "band_gap_with_spin_orbit_eV": 1.6, "least_direct_gap_with_spin_orbit_eV": 1.6, "dimensions_of_bonding": 3, "is_polar": true, "nearest_neighbours_Å": {"Pb–Br": 2.84, "In–Br": 2.88, "Cs–Br": 3.42}, "neighbours": {"Cs": "9 Br (1 at 3.42, 4 at 3.72 and 4 at 4.23 Å)", "Pb": "6 Br (1 at 2.84, 4 at 2.92 and 1 at 3.19 Å) [PbBr₆ octahedron, uneven bonds]", "In": "1 Br at 2.88 Å [4 more Br at 3.82 Å]", "Br1": "1 Pb at 2.84 Å and 1 Cs at 3.42 Å", "Br2": "1 In at 2.88 Å, 1 Pb at 3.19 Å (In–Br–Pb 180°) and 4 Cs at 4.23 Å", "Br3": "2 Pb at 2.92 Å (180° apart) and 2 Cs at 3.72 Å"}, "lowest_mixture_of_other_formulas": [{"formula": "CsPb2Br5", "space_group": "I4/mcm", "share_of_atoms": 0.571, "formation_energy_eV_per_atom": -1.345, "structure_is_from": "the Materials Project"}, {"formula": "Cs3In2Br9", "space_group": "P6_3/mmc", "share_of_atoms": 0.333, "formation_energy_eV_per_atom": -1.537, "structure_is_from": "Alexandria"}, {"formula": "In", "share_of_atoms": 0.095}], "energy_above_that_mixture_meV_per_atom": 106}, "notes_on_the_results": {"notes": ["Through its 6 Br, Pb shares corners with 4 Pb (Pb–Br–Pb 180°). That count leaves out Cs and In.", "No moments survive from a start with parallel spins.", "The band gap is indirect, from the zone-boundary point k = (0.5, 0.5, 0.5) to the zone-boundary point k = (0.5, 0.5, 0). At their nearest, the two edges' k-points lie 0.18 Å⁻¹ apart. The least direct gap lies at the zone-boundary point k = (0.5, 0.5, 0). Here k is in the reciprocal axes of the conventional cell."], "on_the_method": {"known_error": "On compounds with a large volume per atom in our tests, it missed measured formation enthalpies by 0.06 eV per atom and volumes by 1.7% on average. Its competing phases and elements may have used any of our builds. Put on one zero, their energies agreed within 0.13 meV per atom in nine of ten, but about one magnetic run in fifty ended in another state."}}, "run_times": {"relaxation_and_ground_state": ["The learned potential PET-MAD, first guess at the structure, which DFT may not use (7 atoms): 9 s on 4 vCPUs (AMD EPYC).", "r²SCAN+rVV10 single point, 2 runs (7 atoms, 32 k-points): 9 s and 17 s (spin-polarised) on 4 vCPUs (Intel Xeon).", "r²SCAN+rVV10 relaxation (7 atoms, 32 k-points, 8 steps): 30 s on 4 vCPUs (Intel Xeon).", "r²SCAN+rVV10 relaxation (7 atoms, 147 k-points, 6 steps): 14 s on 16 vCPUs (Intel Xeon).", "r²SCAN+rVV10 single point with band energies, 3 runs (7 atoms, 32 k-points): from 9 s (bands at 18 k-points) to 20 s (bands at 40 k-points) on 4 vCPUs (Intel Xeon), summing to 40 s.", "r²SCAN+rVV10+SOC single point with band energies, 2 runs (7 atoms, 32 k-points): 7 s (bands at 9 k-points) and 11 s (with a search for the band edges over many further k-points) on 16 vCPUs (Intel Xeon).", "Together these used 16 vCPU-minutes."]}}